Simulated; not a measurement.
{"formula": "Au8In2Bi", "space_group": "P-1", "property": "electric field gradients and quadrupole couplings", "method": {"name": "r²SCAN", "program": "dft", "known_error": "These runs use's own PAW data, which differ from the ground state's."}, "notes": ["Spin–orbit coupling is left out, which can move the gradients at and beside Au, In and Bi. In our tests it moved some heavy elements' by next to nothing, and Bi's in Bi₂Se₃ by over half.", "The remaining notes are on the crystal's structure and ground state.", "The crystal's structure is within 0.1 Å of space group C2/m."], "caution": "Some of these results are doubtful; see the notes after them.", "structure": {"cell": {"a": 5.545, "b": 5.681, "c": 7.851, "alpha": 68.7, "beta": 78.45, "gamma": 89.99}, "sites": [["Au", "2i", 0.2712, 0.8352, 0.3296], ["Au", "2i", 0.2745, 0.4239, 0.6651], ["Au", "2i", 0.2721, 0.9186, 0.6626], ["Au", "2i", 0.5002, 0.2585, 0.0005], ["In", "2i", 0.1868, 0.3424, 0.3164], ["Bi", "1a", 0, 0, 0]], "relaxed_in": "r²SCAN", "starting_structure": "a calculated one from the Alexandria database"}, "values": {"sites": {"Au1": {"Vzz_1e21_V_per_m2": -9.62, "asymmetry": 0.94, "isotope": "197Au", "quadrupole_coupling_size_MHz": 127, "highest_NQR_line_MHz": 72.4}, "Au2": {"Vzz_1e21_V_per_m2": -13.2, "asymmetry": 0.43, "isotope": "197Au", "quadrupole_coupling_size_MHz": 175, "highest_NQR_line_MHz": 90.1}, "Au3": {"Vzz_1e21_V_per_m2": -13.0, "asymmetry": 0.38, "isotope": "197Au", "quadrupole_coupling_size_MHz": 172, "highest_NQR_line_MHz": 87.9}, "Au4": {"Vzz_1e21_V_per_m2": 11.8, "asymmetry": 0.53, "isotope": "197Au", "quadrupole_coupling_size_MHz": 157, "highest_NQR_line_MHz": 81.9}, "In": {"Vzz_1e21_V_per_m2": 8.78, "asymmetry": 0.26, "isotope": "115In", "quadrupole_coupling_size_MHz": 164, "highest_NQR_line_MHz": 27.2}, "Bi": {"Vzz_1e21_V_per_m2": -22.8, "asymmetry": 0.99, "isotope": "209Bi", "quadrupole_coupling_size_MHz": 232, "highest_NQR_line_MHz": 35.5}}}, "ground_state": {"method": "r²SCAN", "program": "dft", "energy_above_hull_meV_per_atom": 46, "magnetic_order": "none"}, "notes_on_the_results": {"notes": ["The gradients are for atoms at rest. Vzz is the tensor's principal value of largest size. A coupling is the size of eQVzz/h, for the isotope's tabulated quadrupole moment Q (Stone, IAEA, INDC(NDS)-0833, 2021, and for Bi arXiv:2503.19488). A site's number counts its element's sites in the structure's order.", "By Löwdin's projections in the DFT code, Bi's p orbital along the axis of Vzz holds 1.11 electrons, and the two across it 1.09 each on average. These counts move charge from anions to cations, so they compare only between sites with like neighbours, and to about 0.03 electron. In our tests an imbalance of under 0.2 electron followed the gradient poorly.", "The gradient at Au1, Au2, Au3 and Au4 is less sure than the known error says. Those of linear gold(I) were 11 to 38% too small, and those of square-planar gold(III) up to 1.9 mm/s off, most of all where the measured one is near zero.", "At Au1, Au2, Au3, Au4 and In, a coarser mesh of k-points may change the gradient by up to a quarter, or by 0.04 × 10²¹ V/m² where it is small.", "Where the asymmetry is near 1, Vzz's sign and axis say little."]}, "run_times": {"this_property": ["r²SCAN single point with electric field gradients (11 atoms, 960 k-points): 95 s on 16 vCPUs (Intel Xeon).", "r²SCAN single point with electric field gradients on a coarser k-mesh as a check (11 atoms, 420 k-points): 50 s on 16 vCPUs (Intel Xeon).", "r²SCAN single point (11 atoms, 420 k-points): 22 s on 16 vCPUs (AMD EPYC).", "Together these used 45 vCPU-minutes."]}}